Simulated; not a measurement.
{"film": "amorphous In–Ga oxide (In:Ga = 1:5)", "defect": "one H in an oxygen vacancy", "method": "Plane-wave PAW DFT in VASP 6.6.1, with the potentials In_d, Ga_d_GW, Zn, O and H, at 450 eV, in a periodic amorphous cell of about 72 metal atoms, made self-consistent at the one k-point (¼, ¼, ¼). Each run begins with a rough one in PBEsol, which in a charged cell gives a BRMIX warning, as it starts from neutral atoms. Every run is a single point at a structure that r²SCAN relaxed in our DFT code, in a cell that a learned potential had quenched. A defect's structure is a minimum from a search about one site. It needn't be the lowest there, nor its charge the stable one. The cell has one defect for about 100 O, and a uniform background cancels any charge. Its O are matched to the perfect film's by the least movement, which also names any vacant site, and a distance from the defect is from the nearest of that site and its H. r²SCAN and LAK are meta-GGAs, and HSE06 is a screened hybrid. A quadrupole coupling, as NMR sees it, is C_Q = eQV_zz/h, where V_zz is the largest principal value in size of the electric field gradient at the nucleus, with the atoms at rest and no spin. η is that tensor's asymmetry, from 0 to 1, and near 1 the sign of C_Q means little. Q is 2.85783 for ²H, −25.58 for ¹⁷O, 772 for ¹¹⁵In, 107 for ⁷¹Ga and 122 for ⁶⁷Zn, in mb (Pyykkö, Mol. Phys. 116, 1328, 2018), the last good to 8%. The cores are frozen, so their polarisation is left out. The atoms described are any H, any hydroxyl's O, the nearest metal to any H on metal and, where electrons are trapped, the nearby metal or pair of metals whose spheres gain most s electrons in r²SCAN. Beside an H, those must also match the metals that hold the electrons in our DFT code. If that leaves no O or no metal, the most changed one is added, which is that within 4 Å whose 1s level the defect moves most, up or down. In, Ga and Zn count as bonded to O within 2.65, 2.35 and 2.5 Å, and to H within 2.45, 2.2 and 2.25, and H to O within 1.3.", "film's_making": "The film is modelled by 8 cubic, periodic and stoichiometric cells of 180 atoms, with no surface and no hydrogen of their own. A learned potential cooled each from a melt, at 10 K/ps from 1,900 to 700 K, at no pressure. r²SCAN relaxed the cells to zero pressure, though a cube keeps a shear stress of about 1 GPa, and aged them: it put a vacancy (neutral, and +2) or a proton at each O, or a hydride beside each metal atom, relaxed, undid that and relaxed again, and kept any form that was over 0.04 eV lower with no O–O or metal–metal bond. A wider search can still find lower ones. A sputtered or ALD film isn't made so, and its structure may differ.", "known_errors": "Against PySCF's r²SCAN with all electrons in 11 small molecules, the gradients at In, Ga and Zn were on average 10 to 12% too small with the usual potentials, and 2 to 4% with semicore ones, which free the next s and p shells. With either they were about 4% too small at O, and 3% too large at H. In four cells of amorphous InGaZnO₄, semicore potentials raised In's by 10%, Ga's by 9% and Zn's by 4%. No value here is corrected for that. In five defects' cells with the usual potentials, a cutoff of 600 eV or four k-points moved an element's in r²SCAN by under 1% on average. No larger cell was tried, and no second code has repeated a film.", "lab_check": "Against seven measured couplings of Zn, Ga and O in crystalline oxides and hydroxides, r²SCAN's median miss was 20%, which misses our bar of 15%, LAK's 20% and HSE06's 18%. r²SCAN's were 20 to 26% too small at three Ga, 43% at the one Zn, and up to 17% too large at three O. With semicore potentials, which we tried afterwards, its median miss was 18%. We found none at In or H, or in a film.", "series": "Quadrupole couplings: single H atoms in oxygen vacancies in amorphous In–Ga oxide (In:Ga = 1:5)", "cell": {"name": "cell 7, site 94", "atoms_with_no_defect": "In12 Ga60 O108", "side_Å": 12.94, "film's_density_g/cm³": 5.5}, "charge": "+1", "hydrogen_is": "H on metal", "metals_about_the_vacant_site_in_the_perfect_film": "Ga3", "atoms_within_4_Å_of_the_defect_or_described_below,_by_their_numbers_in_this_cell,_xyz_in_Å": "the vacant site: 0.49 0.05 0.25; H 179: 0.00 0.00 0.00; Ga 37: -0.63 -1.26 -0.73; Ga 70: -0.30 1.87 1.01; Ga 16: 2.52 0.54 1.05; O 158: 2.57 0.58 -0.78; O 94: -1.91 1.69 -0.10; O 156: 1.43 1.71 1.96; O 73: -1.17 0.74 2.31; O 133: 0.59 -2.62 -0.64; O 163: 0.60 2.72 -0.42; O 177: 0.17 -0.91 -2.66; O 84: -1.56 -2.24 1.04; O 89: -2.49 -1.18 -1.13; O 129: 2.80 -0.91 2.19; In 11: 2.56 -0.85 -2.37; Ga 40: -0.02 0.78 -3.40; O 87: 3.24 -2.13 -0.84; In 9: 2.22 2.63 -1.71; Ga 12: 2.17 -3.26 0.20; In 10: -2.42 -1.10 2.60; O 97: 1.33 -3.24 1.98; Ga 43: -3.36 1.49 0.99; Ga 29: -2.04 2.89 -1.49; O 81: -0.93 2.33 -2.94; Ga 47: -0.46 -3.18 2.28; O 164: -0.75 -1.86 3.53", "nuclei": [{"nucleus": "²H of atom 179", "is": "an H on metal", "neighbours_(and_how_many_O_each_metal_has)": "Ga at 1.58 Å (4 O), Ga at 2.15 Å (5 O); nearest O at 2.55 and 2.69 Å", "C_Q_MHz": {"r²SCAN": 0.082, "LAK": 0.086, "HSE06": 0.084}, "η": {"r²SCAN": 0.07, "LAK": 0.07, "HSE06": 0.07}}, {"nucleus": "¹⁷O of atom 156", "is": "the most changed O within 4 Å", "neighbours_(and_how_many_O_each_metal_has)": "Ga at 1.84 Å (4 O), Ga at 1.85 Å (4 O), Ga at 1.97 Å (5 O)", "from_the_defect_Å": 2.57, "in_the_perfect_film": "Ga at 1.82 Å (4 O), Ga at 1.89 Å (5 O), Ga at 1.97 Å (6 O)", "moved_from_there_Å": 0.03, "in_the_perfect_film_in_r²SCAN": {"C_Q_MHz": -5.2, "η": 0.92}, "C_Q_MHz": {"r²SCAN": 6.03, "LAK": 5.6, "HSE06": 6.26}, "η": {"r²SCAN": 0.78, "LAK": 0.82, "HSE06": 0.77}}, {"nucleus": "⁷¹Ga of atom 37", "is": "the nearest metal to an H on metal", "neighbours": "O at 1.83, 1.90, 2.12 and 2.23 Å; H at 1.58 Å; nearest metal Ga at 2.86 Å", "from_the_defect_Å": 1.58, "in_the_perfect_film": "O at 1.82, 1.83, 1.90, 2.15 and 2.26 Å; nearest metal Ga at 2.90 Å", "moved_from_there_Å": 0.15, "in_the_perfect_film_in_r²SCAN": {"C_Q_MHz": 28.6, "η": 0.24}, "C_Q_MHz": {"r²SCAN": 31.1, "LAK": 31.4, "HSE06": 32.1}, "η": {"r²SCAN": 0.23, "LAK": 0.23, "HSE06": 0.23}}], "other_atoms_within_4_Å": {"columns": "the atom (and its neighbours), its distance from the defect in Å, C_Q in MHz in the perfect film in r²SCAN, the same here in r²SCAN, LAK and HSE06, and η here in r²SCAN", "rows": ["Ga 70 (5 O and 1 H, was 6 O) 2.13 -4.0 -12.2 -12.6 -12.8 0.95", "Ga 16 (4 O, was 5 O) 2.24 -10.2 19.5 19.7 20.4 0.96", "O 158 (In2Ga, was In2Ga2) 2.38 2.64 -5.47 -5.27 -5.62 0.57", "O 94 (Ga3) 2.55 4.10 4.68 4.38 4.85 0.60", "O 73 (InGa2, was InGa3) 2.69 4.28 5.70 5.37 5.88 0.42", "O 133 (Ga3) 2.76 4.79 4.67 4.41 4.84 0.69", "O 163 (In2Ga) 2.77 -5.18 5.35 4.98 5.55 0.89", "O 177 (InGa3) 2.82 2.54 -2.62 -2.57 -2.63 0.94", "O 84 (InGa3) 2.92 -2.48 -2.56 -2.48 2.65 0.96", "O 89 (Ga3) 2.98 6.58 6.38 6.06 6.55 0.60", "O 129 (Ga3) 3.16 5.31 5.49 5.19 5.66 0.67", "In 11 (6 O) 3.46 127 175 173 184 0.72", "Ga 40 (4 O) 3.49 22.1 22.1 21.9 22.6 0.57", "O 87 (InGa2) 3.67 5.38 5.40 4.99 5.65 0.17", "In 9 (6 O) 3.68 -281 -219 -217 -229 0.78", "Ga 12 (5 O) 3.71 15.1 13.2 13.4 13.7 0.64", "In 10 (5 O) 3.72 -297 -292 -290 -307 0.81", "O 97 (Ga3) 3.80 5.92 6.02 5.60 6.21 0.19", "Ga 43 (4 O, was 5 O) 3.81 20.0 28.6 28.6 29.2 0.31", "Ga 29 (4 O) 3.83 17.5 15.5 15.5 16.1 0.93", "O 81 (Ga3) 3.86 6.76 6.73 6.44 6.87 0.17", "Ga 47 (4 O) 3.93 15.5 15.0 15.0 15.4 0.78", "O 164 (InGa2) 4.00 4.70 4.88 4.50 5.09 0.17"]}, "run_times": ["r²SCAN ground state, with core levels and field gradients, in VASP, 2 runs (180 atoms): 568 to 715 s each on 16 vCPUs (AMD EPYC, Intel Xeon).", "LAK ground state, with core levels and field gradients, in VASP (180 atoms): 838 s on 16 vCPUs (AMD EPYC).", "HSE06 ground state, with core levels and field gradients, in VASP (180 atoms): 2,821 s on 16 vCPUs (AMD EPYC)."]}